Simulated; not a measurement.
{"formula": "Tl3Y3NpS8", "space_group": "R-3m", "property": "effective masses", "method": {"name": "r²SCAN+rVV10 without spin–orbit coupling or phonons, as the bare bands' conductivity masses, averaged over each edge's carriers at 300 K", "program": "The DFT code and BoltzTraP2 26.3.1", "known_error": "We have no test on magnets or on bands as narrow as its electrons', whose masses depend strongly on the functional, and whose real carriers often hop as small polarons."}, "notes": ["A carrier's mass is the harmonic mean over directions.", "The distance to the next band is the least at one k-point, among the states within 0.1 eV of the edge.", "The masses are averaged over magnetic domains.", "The moments are held in their order, which a real crystal may have lost at 300 K. Another order, even of nearly the same energy, can halve or double a heavy mass.", "Values are capped at 50 mₑ. A heavier mass is only rough, and the interpolation's noise can make it far too light.", "In reality an actinide's 5f bands are much changed by spin–orbit coupling and by correlation, which are left out, so the figures for any edge that is made of them are only a rough guide.", "The remaining notes are on the crystal's structure and ground state.", "A partly filled 5f shell has several states in r²SCAN, and a calculation can end in one that is up to 0.1 eV per atom above the lowest, with another gap and another ranking of the magnetic orders.", "The ground state's moments on neptunium are the spins alone, without the orbital moments that spin–orbit coupling brings. The real moments on neptunium, and their order, may be quite different, or they may vanish.", "r²SCAN puts the filled 5f levels of neptunium too high and the empty ones too low, so the real gap may be much wider than r²SCAN's.", "r²SCAN+rVV10 can choose the wrong magnetic order, or give one to a crystal that really has none."], "caution": "Some of these results are doubtful; see the notes after them.", "structure": {"cell": {"a": 7.977, "c": 22.415}, "sites": [["Tl", "9d", 0.5, 0, 0.5], ["Y", "9e", 0.5, 0, 0], ["Np", "3a", 0, 0, 0], ["S", "6c", 0, 0, 0.2671], ["S", "18h", 0.1641, 0.8359, 0.0656]], "relaxed_in": "r²SCAN+rVV10", "starting_structure": "a calculated one from the Alexandria database"}, "values": {"electron_mass_mₑ": 4.3, "electron_masses_by_direction_mₑ": {"in the ab plane": 2.9, "along c": "over 50"}, "electron_density_of_states_mass_mₑ": 7.5, "effective_density_of_conduction_states_at_300_K_per_cm3": 5.2e+20, "distance_to_the_next_conduction_band_of_its_spin_eV": 0.02, "hole_mass_mₑ": 0.43, "hole_masses_by_direction_mₑ": {"in the ab plane": 0.71, "along c": 0.24}, "hole_density_of_states_mass_mₑ": 0.48, "effective_density_of_valence_states_at_300_K_per_cm3": 8.3e+18, "distance_to_the_next_valence_band_of_its_spin_eV": 0.22}, "ground_state": {"method": "r²SCAN+rVV10", "program": "dft", "energy_above_hull_meV_per_atom": 19, "magnetic_order": "antiferromagnetic"}, "notes_on_the_results": {"notes": ["Electrons: 2.86 mₑ in the ab plane and 320 along c, with a harmonic mean of 4.28. Their density-of-states mass, with all bands and valleys, is 7.51 mₑ. At the edge's own wavevector, the next band of its spin lies 0.12 eV higher. Among the states within 0.1 eV of the edge, that vertical distance falls to about 0.02 eV.", "The gap of these bands, 1.10 eV, is well under HSE06's, 1.84, so a light band's mass is probably too light.", "The magnetic cell is twice as large as the crystal's primitive cell. That folds the bands, so the next band can be the same one, brought from another wavevector."]}, "run_times": {"this_property": ["r²SCAN+rVV10 single point with band energies, 6 runs (30 atoms, 64 k-points, spin-polarised): from 2.2 min (bands at 23 k-points) to 12 min (bands at 320 k-points) on 16 vCPUs, summing to 38 min.", "BoltzTraP2, band interpolation and Boltzmann transport (30 atoms, 18 bands, 622 irreducible k-points): 28 s on 4 vCPUs (AMD EPYC).", "Together these used 10 vCPU-hours."]}}